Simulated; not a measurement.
{"formula": "Sc2RuZnC", "space_group": "P4/mmm", "property": "Bader charges", "method": {"name": "r²SCAN, with Bader's analysis of the density", "program": "our DFT code", "known_error": "In our tests on over 100 crystals, our DFT code's and VASP's mean charges of an element differed by 0.01 e in the median, and by about 0.3 e at most, in perchlorates, where our DFT code's match a calculation with all the electrons."}, "notes": ["A Bader charge is not an oxidation state: in a salt it's usually smaller, and in an alloy it also counts how the atoms share the space.", "Our own script averages the atoms' charges, and gives any maximum of the density on a bond between two like atoms of a non-metal or metalloid to those atoms.", "Electrons between the atoms, as in an electride, count as an atom's unless the density has a maximum there."], "structure": {"cell": {"a": 4.54, "c": 3.852}, "sites": [["Sc", "2e", 0, 0.5, 0.5], ["Ru", "1a", 0, 0, 0], ["Zn", "1c", 0.5, 0.5, 0], ["C", "1b", 0, 0, 0.5]], "relaxed_in": "r²SCAN", "starting_structure": "a calculated one from the Alexandria database"}, "values": {"mean_charges_e": {"Sc": 1.61, "Ru": -0.58, "Zn": -0.98, "C": -1.66}, "mean_basin_volumes_Å3": {"Sc": 11.0, "Ru": 22.0, "Zn": 23.4, "C": 12.0}}, "ground_state": {"method": "r²SCAN", "program": "our DFT code", "energy_above_hull_meV_per_atom": 29, "magnetic_order": "none"}, "run_times": {"this_property": ["Our DFT code, r²SCAN single point with Bader charges (5 atoms, 1,134 k-points): 14 s on 4 vCPUs (AMD EPYC)."]}}